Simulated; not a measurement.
{"formula": "RaMg2RuH8", "space_group": "P4_2/mmc", "property": "spin–orbit splittings at the band edges", "method": {"name": "r²SCAN with spin–orbit coupling", "program": "dft", "known_error": "In our tests on 11 semiconductors with no atom heavier than tellurium, r²SCAN's split-off energies were typically 5% under the measured ones (in Carrier and Wei, arXiv:cond-mat/0403409), while its gaps are usually too narrow, and its spin splittings have had only one test against measurement (Sakano et al., arXiv:1205.3005)."}, "notes": ["The bands, and so the gap, were made self-consistent with spin–orbit coupling, with no atom moved.", "The crystal has an inversion, which with time reversal keeps every level twofold, so no band's spins are split.", "Coordinates of k are in the reciprocal axes of the conventional cell.", "The remaining notes are on the crystal's structure and ground state.", "Nearly all the compounds of Ra from which the hull is built are copies of like elements' compounds, so a missing competing phase is likelier than usual.", "The gap in r²SCAN is typically 20 to 30% too narrow, by our tests."], "values": {"r²SCAN_gap_without_the_coupling_eV": 2.28, "r²SCAN_gap_with_the_coupling_eV": 2.26, "valence_top_at": "near k = (0.5, 0.5, 0.46)", "conduction_bottom_at": "M", "valence_spin_splitting_meV": 0, "valence_spin_splitting_coefficient_α_eV_Å": 0, "conduction_spin_splitting_meV": 0, "conduction_spin_splitting_coefficient_α_eV_Å": 0}, "structure": {"cell": {"a": 5.02, "c": 10.868}, "sites": [["Ra", "2c", 0, 0.5, 0], ["Mg", "4i", 0, 0.5, 0.3589], ["Ru", "2e", 0, 0, 0.25], ["H", "4g", 0, 0, 0.0958], ["H", "4k", 0.2442, 0.5, 0.5], ["H", "8n", 0.24, 0.24, 0.25]], "relaxed_in": "r²SCAN", "starting_structure": "a guess, made by putting other elements into another crystal's structure, with its cell estimated from like compounds, by learned potentials and a fit to DFT's volumes"}, "ground_state": {"method": "r²SCAN", "program": "dft", "energy_above_hull_meV_per_atom": 0, "magnetic_order": "none"}, "notes_on_the_results": {"notes": ["Without the coupling, neither edge is a threefold level that lies clear of the other bands, so no split-off energy is given."]}, "run_times": {"this_property": ["r²SCAN+SOC single point with band energies (24 atoms, 75 k-points, with a search for the band edges over many further k-points): 3.0 min on 16 vCPUs (Intel Xeon)."]}}